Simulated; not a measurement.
{"formula": "KAuPaTe4", "space_group": "P2_1/m", "property": "Mössbauer parameters", "of": {"nucleus": "197Au"}, "method": {"name": "r²SCAN+rVV10", "program": "dft", "known_error": "Those of linear gold(I) were 11 to 38% too small, and those of square-planar gold(III) up to 1.9 mm/s off, most of all where the measured one is near zero."}, "notes": ["Spin–orbit coupling is left out, which can move the gradients at and beside Au, Pa and Te. In our tests it moved some heavy elements' by next to nothing, and Bi's in Bi₂Se₃ by over half.", "Where the asymmetry is near 1, the signs and Vzz's axis say little.", "The remaining notes are on the crystal's structure and ground state.", "Few compounds of Pa have been made, so a missing competing phase is likelier than usual.", "DFT can miss strong correlation in the 5f bands of protactinium, so the real states at the Fermi level may be quite different."], "structure": {"cell": {"a": 7.613, "b": 6.279, "c": 9.843, "beta": 111.96}, "sites": [["K", "2e", 0.2038, 0.25, 0.0561], ["Au", "2e", 0.7291, 0.25, 0.6946], ["Pa", "2e", 0.2794, 0.25, 0.5652], ["Te", "2e", 0.5539, 0.25, 0.8793], ["Te", "2e", 0.5608, 0.25, 0.3994], ["Te", "4f", 0.0364, 0.5086, 0.7063]], "relaxed_in": "r²SCAN+rVV10", "starting_structure": "a calculated one from the Alexandria database"}, "values": {"sites": {"Au": {"isomer_shift_mm_per_s": null, "quadrupole_splitting_mm_per_s": -2.2, "Vzz_1e21_V_per_m2": -18.5, "asymmetry": 0.87, "Vzz_axis": "towards a neighbouring Te"}}}, "ground_state": {"method": "r²SCAN+rVV10", "program": "dft", "energy_above_hull_meV_per_atom": 39, "magnetic_order": "none"}, "notes_on_the_results": {"notes": ["The parameters are for atoms at rest. Velocities are for the γ ray of 77.3 keV. The splitting has the sign of eQVzz, for the ground level's tabulated quadrupole moment Q of +547 mb (Stone, IAEA, INDC(NDS)-0833, 2021).", "At Au the isomer shift comes out as +1.12 mm/s.", "By Löwdin's projections in the DFT code, Au's d orbitals hold 9.69 electrons, and dxy + dx²−y² − (dxz + dyz)/2 − dz² is +0.03, with z along the axis of Vzz. These counts move charge from anions to cations, so they compare only between sites with like neighbours, and to about 0.03 electron. A positive imbalance makes Vzz more positive, but uneven p orbitals, which aren't counted, often outweigh it.", "The isomer shift is against a source in Pt, from the density at the nucleus by a straight line that is fitted to the measured shifts of 12 sites. It misses those by nearly a fifth of their range, so the shift isn't given as a value.", "The remaining notes are on the crystal's structure and ground state.", "Spin–orbit coupling takes the ground state's density of states at the Fermi level from 0.22 to 0.38 per eV per atom."]}, "run_times": {"this_property": ["r²SCAN+rVV10 single point with electric field gradients (14 atoms, 490 k-points): 63 s on 16 vCPUs (Intel Xeon).", "r²SCAN+rVV10 single point with electric field gradients on a coarser k-mesh as a check (14 atoms, 216 k-points): 97 s on 4 vCPUs (Intel Xeon).", "r²SCAN+rVV10 single point (14 atoms, 216 k-points): 63 s on 16 vCPUs (Intel Xeon).", "Together these used 40 vCPU-minutes."]}}